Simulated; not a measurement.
{"formula": "K3Cd2ZnF9", "space_group": "P-3m1", "property": "electric field gradients and quadrupole couplings", "method": {"name": "r²SCAN", "program": "dft", "known_error": "In our tests on 74 crystals, 83 quadrupole couplings of various elements lay typically 10% from the measured ones, and within 25% four times in five, though small ones can be far off."}, "notes": ["The gradients are for atoms at rest. Vzz is the tensor's principal value of largest size. A coupling is the size of eQVzz/h, for the isotope's tabulated quadrupole moment Q (Stone, IAEA, INDC(NDS)-0833, 2021). A site's number counts its element's sites in the structure's order.", "The remaining notes are on the crystal's structure and ground state.", "The gap of a halide in r²SCAN is typically 25 to 35% too narrow, by our tests."], "values": {"sites": {"K1": {"Vzz_1e21_V_per_m2": -0.195, "asymmetry": 0.0, "isotope": "39K", "quadrupole_coupling_size_MHz": 0.284, "highest_NQR_line_MHz": 0.142}, "K2": {"Vzz_1e21_V_per_m2": 0.133, "asymmetry": 0.0, "isotope": "39K", "quadrupole_coupling_size_MHz": 0.194, "highest_NQR_line_MHz": 0.097}, "Cd": {"Vzz_1e21_V_per_m2": -0.43, "asymmetry": 0.0}, "Zn": {"Vzz_1e21_V_per_m2": 0.28, "asymmetry": 0.0, "Vzz_axis": "along c", "isotope": "67Zn", "quadrupole_coupling_size_MHz": 0.823, "highest_NQR_line_MHz": 0.247}, "F1": {"Vzz_1e21_V_per_m2": 7.39, "asymmetry": 0.01}, "F2": {"Vzz_1e21_V_per_m2": 8.31, "asymmetry": 0.0}}}, "structure": {"cell": {"a": 6.029, "c": 7.404}, "sites": [["K", "1a", 0, 0, 0], ["K", "2d", "1/3", "2/3", 0.3328], ["Cd", "2d", "1/3", "2/3", 0.8209], ["Zn", "1b", 0, 0, 0.5], ["F", "3e", 0.5, 0, 0], ["F", "6i", 0.1585, 0.8415, 0.6558]], "relaxed_in": "r²SCAN", "starting_structure": "a calculated one from the Alexandria database"}, "ground_state": {"method": "r²SCAN", "program": "dft", "energy_above_hull_meV_per_atom": 18, "magnetic_order": "none"}, "run_times": {"this_property": ["r²SCAN single point with electric field gradients (15 atoms, 144 k-points): 10 s on 4 vCPUs (Intel Xeon)."]}}